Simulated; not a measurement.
{"formula": "BiInSe2", "space_group": "R3m", "property": "surface energy and band edges", "of": {"face": "(0 0 0 1)", "terminations": ["In, with Se at 1.84 Å beneath it as cut", "Se, with Bi at 1.62 Å beneath it as cut"]}, "method": {"name": "r²SCAN+rVV10 on a slab", "program": "dft"}, "notes": ["The cut breaks 20.0 In–Se (3.47 Å) bonds per nm², for the two new faces together.", "The slab's two sides differ, so its energy and stress are their means, and any pair of numbers is in the order of the terminations.", "The slab is bare and stoichiometric. A learned potential (PET-OMat) chose its cut.", "The values leave out spin–orbit coupling.", "The remaining notes are on the crystal's structure and ground state.", "The ground state's two gaps alone don't show whether spin–orbit coupling has inverted the bands.", "Without spin–orbit coupling, the gap in r²SCAN+rVV10 of a compound of Pb, Bi or Po can be far wider than the real one, as it is in PbTe and Bi₂Te₃.", "With spin–orbit coupling a gap in r²SCAN+rVV10 is usually too narrow, unless the bands are inverted, so it needn't be nearer the real one than the gap without."], "caution": "Some of these results are doubtful; see the notes after them.", "structure": {"cell": {"a": 4.157, "c": 23.44}, "sites": [["Bi", "3a", 0, 0, 0], ["In", "3a", 0, 0, 0.1759], ["Se", "3a", 0, 0, 0.4023], ["Se", "3a", 0, 0, 0.5879]], "relaxed_in": "r²SCAN+rVV10", "starting_structure": "a calculated one from the Alexandria database", "slab": {"atoms": 12, "thickness_A": 23.4, "surface_cell": {"a": 4.16, "b": 4.16, "gamma": 120.0}}}, "values": {"mean_surface_energy_J_per_m2": null, "ionisation_energy_eV": null, "electron_affinity_eV": null}, "ground_state": {"method": "r²SCAN+rVV10", "program": "dft", "energy_above_hull_meV_per_atom": 115, "magnetic_order": "none"}, "notes_on_the_results": {"notes": ["As cut, the slab seems to have an electric field inside, from a polar cut or from charge that passes between its sides, and it wasn't relaxed. Another termination of this face needn't have one. Such a field tilts a slab's levels, and makes its energy depend on its thickness. So its figures are unreliable, and none is given as a value.", "The remaining notes are on the crystal's structure and ground state.", "Another structure of this formula, one built by analogy with a form of TlBiSe₂, in space group R-3m, lies 26 meV per atom below the crystal."], "on_the_method": {"known_error": "None applies, since it gives no value."}}, "run_times": {"this_property": ["The learned potential PET-OMat, first guess at the structure, which DFT may not use (4 atoms): 7 s on 4 vCPUs (AMD EPYC).", "The learned potential PET-OMat, screening and relaxations of candidate slabs, 5 runs (at most 128 atoms): from 32 s (1 face) to 1.8 min (13 faces) on 16 vCPUs, summing to 4.7 min.", "r²SCAN+rVV10 single point, 26 runs: from 26 s (12 atoms, 169 k-points, cell with vacuum) to 8.1 min (64 atoms, 39 k-points, cell with vacuum) on 16 vCPUs, summing to 54 min.", "r²SCAN+rVV10 single point, 14 runs: from 6 s (4 atoms, 245 k-points) to 2.3 min (4 atoms, 1,729 k-points) on 4 vCPUs, summing to 7.8 min.", "r²SCAN+rVV10 relaxation in a fixed cell, 2 runs (12 k-points, cell with vacuum, 6 steps): 66 s (40 atoms) and 85 s (56 atoms) on 16 vCPUs (AMD EPYC).", "r²SCAN+rVV10 single point with band energies (56 atoms, 14 k-points, bands at 21 k-points, cell with vacuum): 5.6 min on 16 vCPUs (Intel Xeon).", "r²SCAN+rVV10 single point with band energies (4 atoms, 196 k-points, bands at 1 k-point): 4 s on 4 vCPUs (AMD EPYC).", "HSE06 single point with band energies (4 atoms, 196 k-points, bands at 7 k-points): 24 s on 16 vCPUs (AMD EPYC).", "HSE06 single point (40 atoms, 4 k-points, cell with vacuum): 4.5 min on 16 vCPUs (Intel Xeon).", "Together these used 20 vCPU-hours.", "These runs were for 10 cuts of its faces together."]}}